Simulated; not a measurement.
{"formula": "NiCu4Zn3", "space_group": "C2/m", "property": "relaxed structure and formation energy", "method": {"name": "r²SCAN", "program": "dft", "known_error": "On alloys and other crystals with few anions or none in our tests, it missed measured formation enthalpies by 0.05 eV per atom and volumes by 1.5% on average. Its competing phases and elements may have used any of our builds. Put on one zero, their energies agreed within 0.13 meV per atom in nine of ten, but about one magnetic run in fifty ended in another state."}, "notes": ["A learned potential took the relaxation's first steps, and DFT finished it. No distortion of lower symmetry was looked for, except any that an order of spins or orbitals brings, so the crystal may be unstable against one.", "The hull is built from a list of measured and predicted phases of these elements, in the same method. Most of those were relaxed by a learned potential and then loosely by DFT, which in a few left the potential's cell as it was.", "In our tests the cohesive energies of 22 transition metals missed by 0.4 eV per atom on average, and a compound carries its elements' errors in proportion.", "The states at the Fermi level are averaged over about 0.1 eV.", "A label such as Cu1 counts that element's sites, in the structure's order.", "The formation energy is relative to ferromagnetic fcc Ni, fcc Cu and hcp Zn."], "values": {"formation_energy_eV_per_atom": -0.07, "energy_above_hull_meV_per_atom": 58, "cohesive_energy_eV_per_atom": 3.15, "band_gap_eV": 0.0, "states_at_fermi_level_per_eV_per_atom": 0.31, "unenhanced_sommerfeld_coefficient_mJ_per_K2_per_mol_of_atoms": 0.73, "density_g_per_cm3": 8.81, "volume_Å3_per_atom": 11.99, "magnetic_order": "none", "dimensions_of_bonding": 3, "is_polar": false, "nearest_neighbours_Å": {"Ni–Cu": 2.52, "Cu–Cu": 2.53, "Cu–Zn": 2.54, "Zn–Zn": 2.56}, "neighbours": {"Ni": "6 Cu (4 at 2.52 and 2 at 2.55 Å), 4 Zn at 2.56 Å and 2 Ni at 2.60 Å [cuboctahedron]", "Cu1": "6 Cu (2 at 2.53, 2 at 2.59 and 2 at 2.60 Å), 5 Zn (2 at 2.54, 2 at 2.57 and 1 at 2.60 Å) and 1 Ni at 2.55 Å [anticuboctahedron]", "Cu2": "2 Ni at 2.52 Å, 6 Cu (2 at 2.53, 2 at 2.59 and 2 at 2.60 Å) and 4 Zn (1 at 2.56, 2 at 2.59 and 1 at 2.61 Å) [anticuboctahedron]", "Zn1": "6 Cu (4 at 2.54 and 2 at 2.56 Å), 4 Ni at 2.56 Å and 2 Zn at 2.60 Å [cuboctahedron]", "Zn2": "6 Zn (2 at 2.56, 2 at 2.57 and 2 at 2.60 Å) and 6 Cu at 2.57 to 2.61 Å [cuboctahedron]"}, "lowest_mixture_of_other_formulas": [{"formula": "Cu3Zn", "space_group": "Pm-3m", "share_of_atoms": 0.579, "formation_energy_eV_per_atom": -0.076, "structure_is_by_analogy": true}, {"formula": "NiZn", "space_group": "P4/mmm", "share_of_atoms": 0.25, "formation_energy_eV_per_atom": -0.254, "structure_is_from": "the Materials Project"}, {"formula": "Cu5Zn8", "space_group": "I-43m", "share_of_atoms": 0.171, "formation_energy_eV_per_atom": -0.126, "structure_is_from": "the Materials Project"}], "energy_above_that_mixture_meV_per_atom": 58}, "structure": {"cell": {"a": 17.27, "b": 2.603, "c": 4.414, "beta": 104.74}, "sites": [["Ni", "2a", 0, 0, 0], ["Cu", "4i", 0.1234, 0, 0.4623], ["Cu", "4i", 0.3774, 0, 0.0305], ["Zn", "2d", 0, 0.5, 0.5], ["Zn", "4i", 0.2508, 0, 0.2499]], "relaxed_in": "r²SCAN", "before_relaxation": {"source": "a calculated one from the Alexandria database", "space_group": "C2/m", "cell": {"a": 17.575, "b": 2.607, "c": 4.528, "beta": 104.77}, "sites": [["Ni", "2a", 0, 0, 0], ["Cu", "4i", 0.1231, 0, 0.4521], ["Cu", "4i", 0.3776, 0, 0.0387], ["Zn", "2d", 0, 0.5, 0.5], ["Zn", "4i", 0.2512, 0, 0.2505]]}}, "notes_on_the_results": {"notes": ["Another structure of this formula, one from Alexandria in space group Immm, lies 54 meV per atom below the crystal. That structure has a formation energy of −0.124 eV per atom and 11.9 Å³ per atom, and is listed with 8 atoms in its primitive cell. On its own mesh of k-points, that structure's gap is zero in r²SCAN.", "No lower state came from starting with parallel or opposed spins."]}, "run_times": {"relaxation_and_ground_state": ["The learned potential PET-OMat, first guess at the structure, which DFT may not use (8 atoms): 7 s on 4 vCPUs (Intel Xeon).", "r²SCAN single point, 6 runs (8 atoms): from 7 s (96 k-points, spin-polarised) to 9 s (392 k-points, light settings) on 4 vCPUs (AMD EPYC), summing to 47 s.", "r²SCAN single point, 8 runs: from 6 s (8 atoms, 405 k-points, spin-polarised, light settings) to 23 s (16 atoms, 196 k-points, spin-polarised, light settings) on 16 vCPUs (AMD EPYC), summing to 1.8 min.", "r²SCAN relaxation, 2 runs (8 atoms, 5 steps): 11 s (405 k-points) and 18 s (960 k-points) on 16 vCPUs (AMD EPYC).", "r²SCAN single point with band energies (8 atoms, 512 k-points, bands at 633 k-points): 17 s on 16 vCPUs (AMD EPYC).", "Together these used 45 vCPU-minutes."]}}